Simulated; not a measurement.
{"formula": "CaMgAg4Al2", "space_group": "R-3m", "property": "orbital make-up of the electronic states", "method": {"name": "r²SCAN, with Löwdin's projections of the states", "program": "our DFT code", "known_error": "In our tests on 61 crystals, our DFT code and VASP agreed within 0.05 eV on a centre and 1 point on a share nine times in ten, but another choice of orbitals often changes a share by 10 to 60% of itself, and typically moves a centre by 0.1 eV, or by 0.3 for an early metal's d and 0.7 for a metal's p."}, "notes": ["Our DFT code projects the states on free atoms' orbitals, made orthogonal by Löwdin's method, and our own script averages over energy, so counts and shares are approximate.", "A shell's centre is the mean energy of the middle 80% of its filled states, over all its element's atoms, and its marks are the means around their 10% and 90% points. Its count includes its share of the bonds, so a formally empty shell has one too.", "Energies are from the Fermi level, and states are counted down to −12 eV, or −17 for Al 3p. A shell may have gaps between its marks, so its centre is a mean and needn't be a level. Weight in a distant band can pull a mark far out, and the centre too.", "Densities of states are of both spins, and are converged to about 5%, except beside narrow peaks and in dips. Those at the Fermi level are averaged over about 0.1 eV, so beside a steep edge they take in its tail.", "The rest of the states lies in shells that aren't named, such as most elements' outer s, or in no orbital, as between the atoms. Most metals' empty p shells aren't projected on, so their neighbours' counts and shares take in part of that weight.", "The empty d shell of Ca is projected on for the shares, and not for the counts.", "The d shell of Ca is wide enough to take in part of the neighbours' states, so its weight at the Fermi level can be too high."], "values": {"filled_shells": {"Ag 4d": {"electrons_per_atom": 9.8, "centre_eV": -5.54, "lower_mark_eV": -6.3, "upper_mark_eV": -4.7}, "Al 3p": {"electrons_per_atom": 3.0, "centre_eV": -2.76, "lower_mark_eV": -6.3, "upper_mark_eV": -0.5}}, "states_at_the_fermi_level_per_eV_per_atom": 0.34, "mean_states_per_eV_per_atom_in_ranges_from_the_fermi_level": {"−1.5 to 0 eV": 0.33, "−0.3 to 0 eV": 0.33, "0 to 0.3 eV": 0.36, "0 to 1.5 eV": 0.32}, "shares_at_the_fermi_level_percent": {"Al 3p": 44, "Ca 3d": 18, "Ag 4d": 7, "the rest": 30}, "states_at_the_fermi_level_per_eV_per_atom_of_its_element": {"Ca 3d": 0.48, "Ag 4d": 0.05, "Al 3p": 0.59}}, "structure": {"cell": {"a": 4.566, "c": 25.27}, "sites": [["Ca", "3a", 0, 0, 0], ["Mg", "3b", 0, 0, 0.5], ["Ag", "6c", 0, 0, 0.1273], ["Ag", "6c", 0, 0, 0.3957], ["Al", "6c", 0, 0, 0.2438]], "relaxed_in": "r²SCAN", "starting_structure": "a calculated one from the Alexandria database"}, "ground_state": {"method": "r²SCAN", "program": "our DFT code", "energy_above_hull_meV_per_atom": 87, "magnetic_order": "none"}, "notes_on_the_results": {"notes": ["Within 1.5 eV of the Fermi level the density of states, per eV and atom and averaged over about 0.1 eV, is highest (0.39) at −1.45 eV. Within 1.5 eV of the Fermi level it is lowest (0.25) at +1.15 eV."]}, "run_times": {"this_property": ["Our DFT code, r²SCAN single point with density of states, 2 runs (8 atoms, 9×9×9 k-mesh, 17×17×17 k-mesh for the density of states): 21 to 23 s each on 16 vCPUs (AMD EPYC).", "Of these, the runs added for the analysis of the shells (methods run: r²SCAN) used 6.1 vCPU-minutes.", "Of these, the runs added for the analysis of the Fermi level (methods run: r²SCAN) used 5.6 vCPU-minutes.", "A calculation may also rest on runs that weren't added for it."]}}